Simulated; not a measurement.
{"series": "Knocking H, kicked with any ligands of its own, off Si(100)-(2×1), with one H on each dimer atom, along the normal, after a modification (1 in the cell, or 0.8 per nm²)", "what_changes": "the modifier, and with it the site", "about": "These values are gathered from the members' own records, and the series may have further members that aren't given here. A pair of members is compared in the methods that have both. The methods disagree on it if two put it in opposite orders, each by more than any stated margin, and it's otherwise too close to tell if one is within that margin. Signs are counted likewise. A percentage is null where the mean size is within the margin. Agreement between methods doesn't show that they're right.", "quantities": [{"quantity": "the least kick that takes it off, in eV", "methods_and_checks": ["Molecular dynamics in r²SCAN in VASP, on few k-points, with each threshold found to within 3%. Where surfaces are compared, each has one site, chosen for its few bonds to the host, and beside a foreign atom if any is. It needn't be the easiest site. A group's atoms all get the same velocity, and the threshold for a recoil of just one of them could be quite different. A sample was searched again in other functionals. Three thresholds in r²SCAN were checked against electron-beam damage. A threshold's largest part is the energy to free an atom, which was checked by 24 elements' cohesive energies, without zero-point or spin–orbit terms. In r²SCAN those are a mean of 0.36 eV (6%) off, and the differences between elements 0.51 eV (25%), of which 94% have the right sign. The three thresholds meet the marks that were set beforehand, but those differences miss theirs, of 20%, so a comparison between elemental solids is rough."], "members": [{"member": "added HCl: H from atom 77, with 1 bond to Si", "r²SCAN": 3.6}, {"member": "added HF: H from atom 75, with 1 bond to Si", "r²SCAN": 3.61}]}, {"quantity": "the frozen removal energy, in eV", "methods_and_checks": ["In VASP, on few k-points. The energy to take the kicked atoms far away with every atom frozen, theirs and the slab's, as single points on the r²SCAN structure. The slab and the free atoms are each neutral, and each the lowest that a few starting spins led to. The other methods start from r²SCAN's electronic states, and only rVV10 has long-range dispersion. Nothing relaxes, so it's more than a desorption energy. It can't be measured."], "members": [{"member": "added HCl: H from atom 77, with 1 bond to Si", "r²SCAN": 3.5, "r²SCAN+rVV10": 3.52, "PBEsol": 3.5, "RPBE": 3.35, "HSE06": 3.49}, {"member": "added HF: H from atom 75, with 1 bond to Si", "r²SCAN": 3.51, "r²SCAN+rVV10": 3.52, "PBEsol": 3.51, "RPBE": 3.35, "HSE06": 3.49}], "agreement": {"margin": 0.1, "all methods": {"on_each_member's_sign": {"agree": 2, "disagree": 0}, "on_each_pair's_order": {"agree": 0, "disagree": 0, "too_close_to_tell": 1}}, "r²SCAN+rVV10 against r²SCAN": {"on_each_member's_sign": {"agree": 2, "disagree": 0}, "on_each_pair's_order": {"agree": 0, "disagree": 0, "too_close_to_tell": 1}, "mean_difference": 0.015, "mean_absolute_difference_as_percent_of_the_mean_size": 0.4, "mean_absolute_difference_in_changes_between_members_as_percent_of_their_mean_size": null}, "PBEsol against r²SCAN": {"on_each_member's_sign": {"agree": 2, "disagree": 0}, "on_each_pair's_order": {"agree": 0, "disagree": 0, "too_close_to_tell": 1}, "mean_difference": 0.0, "mean_absolute_difference_as_percent_of_the_mean_size": 0.0, "mean_absolute_difference_in_changes_between_members_as_percent_of_their_mean_size": null}, "RPBE against r²SCAN": {"on_each_member's_sign": {"agree": 2, "disagree": 0}, "on_each_pair's_order": {"agree": 0, "disagree": 0, "too_close_to_tell": 1}, "mean_difference": -0.155, "mean_absolute_difference_as_percent_of_the_mean_size": 4.4, "mean_absolute_difference_in_changes_between_members_as_percent_of_their_mean_size": null}, "HSE06 against r²SCAN": {"on_each_member's_sign": {"agree": 2, "disagree": 0}, "on_each_pair's_order": {"agree": 0, "disagree": 0, "too_close_to_tell": 1}, "mean_difference": -0.015, "mean_absolute_difference_as_percent_of_the_mean_size": 0.4, "mean_absolute_difference_in_changes_between_members_as_percent_of_their_mean_size": null}}}]}